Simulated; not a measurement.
{"formula": "Cs2AuI4", "space_group": "P4/mmm", "property": "band gap", "method": {"name": "HSE06, without phonons or spin–orbit coupling, but for the values that name the coupling", "program": "dft", "known_error": "We have no test on such magnets, and in our tests on 44 magnetic insulators of 3d metals HSE06 missed the measured gap by 0.7 eV on average."}, "notes": ["Whether the gap is direct is judged in the zone of the magnetic cell, which is twice as large as the crystal's primitive cell and folds its bands.", "That is with the moments along c, and is only an estimate, since a magnet's band edges may be other states in the two methods.", "The remaining notes are on the crystal's structure and ground state.", "r²SCAN+rVV10 can choose the wrong magnetic order, or give one to a crystal that really has none."], "structure": {"cell": {"a": 8.254, "c": 5.054}, "sites": [["Cs", "2e", 0, 0.5, 0.5], ["Au", "1a", 0, 0, 0], ["I", "4j", 0.2372, 0.2372, 0]], "relaxed_in": "r²SCAN+rVV10", "starting_structure": "a calculated one from the Alexandria database"}, "values": {"band_gap_eV": 0.9, "gap_type": "indirect", "least_direct_gap_eV": 1.04, "band_gap_with_spin_orbit_eV": 0.9, "sizes_of_the_largest_moments_within_atomic_spheres_μB": {"Au": 0.27, "I": 0.1}}, "ground_state": {"method": "r²SCAN+rVV10", "program": "dft", "energy_above_hull_meV_per_atom": 85, "band_gap_eV": 0.31, "band_gap_with_spin_orbit_eV": 0.31, "magnetic_order": "antiferromagnetic"}, "notes_on_the_results": {"notes": ["Spin–orbit coupling doesn't change the gap in r²SCAN+rVV10 on this structure, and so is taken not to change HSE06's.", "The coupling changes the ground state's gap by at most a third, and on average narrows its direct gaps by under a third of the least one, so the bands are taken not to be inverted by it."]}, "run_times": {"this_property": ["HSE06 single point with band energies (14 atoms, 12 k-points, bands at 9 k-points, spin-polarised): 39 s on 32 vCPUs (AMD EPYC)."]}}